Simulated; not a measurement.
{"film": "amorphous In–Ga–Zn oxide (In:Ga:Zn = 1:3:2)", "defect": "an oxygen vacancy", "series": "Oxygen vacancies in amorphous In–Ga–Zn oxide (In:Ga:Zn = 1:3:2), from site to site", "method": "Plane-wave PAW DFT in our DFT code, at the one k-point (¼, ¼, ¼) and at the film's own fixed lattice. r²SCAN found the structures, with the middle of a smooth cutoff at 330 eV in the searches and then at 540 eV. HSE06, DD-PBE0 and HISS are single points at those structures, at 510 eV. DD-PBE0 has 1/ε∞ = 0.294 of exact exchange, by the film's calculated ε∞, and HISS is a double range-separated hybrid. An even number of electrons was relaxed without spin, and then tested for a lower magnetic state in r²SCAN, but in the hybrids only at saddles with a narrow gap. \"HSE06, relaxed\" is no single point, but has each structure converged again in HSE06. At each charge DFT relaxed starting structures about the site, and for a full shell that stayed there a learned potential proposed more. The lowest form at the site was taken, which needn't be the lowest in the cell. Where hops were searched, it then settled, step by step, into any lower minimum that it reaches with its electrons kept, either over less than 0.2 eV or, if that minimum is no hop away, by a way no higher than its lowest hop. Values are for the settled form unless they say otherwise. A vacancy lies at that O site of the perfect film which is left over when all O are matched to those by the least movement, so it can move while trapped electrons stay on some of the same metals. An ionised one often settles at another site, and its main level then includes that move. Annealing, which wasn't done, would let an ionised one find lower sites and the glass close up further about it, and so raise its levels. A formation energy has the Fermi level at the conduction edge, counts O from ½O₂ and H from ½H₂ at rest, and has Kumagai and Oba's correction for a charge's images. A level (q/q′) is the Fermi level at which those charges tie. Levels are counted from the same method's conduction edge in the perfect cell, with its atoms at rest, so a negative one is in the gap and a positive one in the band. That edge is at Γ, from a 2×2×2 mesh. Electrons that spread over more than a quarter of the atoms are the band's, and give no value. Atoms' shares and charges, lengths and harmonic wavenumbers are r²SCAN's. A free energy adds the ideal gas and three modes for each atom that comes or goes, and no other change in the film's vibrations or edges. To see whether the glass itself had relaxed, each full shell's form was undone, with any missing O put back in the best of up to 25 holes. A form one hop away wasn't, and may include such a gain. It's the end of one of the lowest few hops, and others may end lower. In, Ga and Zn count as bonded to O within 2.65, 2.35 and 2.5 Å, and to H within 2.45, 2.2 and 2.25. A bond to O is broken or made if it passes that by 0.15 Å on both sides. Coordinates are in Å from the O, the vacant site, the H or the middle of two H.", "film's_making": "The film is modelled by 8 cubic, periodic and stoichiometric cells of 168 atoms, with no surface and no hydrogen of their own. A learned potential cooled each from a melt, at 10 K/ps from 1,900 to 700 K, at no pressure. r²SCAN relaxed the cells to zero pressure, though a cube keeps a shear stress of about 1 GPa, and aged them: it put a vacancy (neutral, and +2) or a proton at each O, or a hydride beside each metal atom, relaxed, undid that and relaxed again, and kept any form that was over 0.04 eV lower with no O–O or metal–metal bond. A wider search can still find lower ones. A sputtered or ALD film isn't made so, and its structure may differ.", "known_errors": "At 34 sites r²SCAN's search was repeated with twice the effort and another seed. Of their 60 forms, 49 kept their energy within 0.05 eV. Seven came out lower, by up to 0.4 eV (about 30% of r²SCAN's gap), and four higher, by up to 0.75. Forms in five compositions were relaxed again in cells eight times as large, in r²SCAN at the lower cutoff and with no new search. Some bare vacancies then gave their electrons to the band, and fell by 0.4 to 1.5 eV (30% of r²SCAN's gap or more), so the small cell can hold forms that a film wouldn't. They were all three neutral ones whose filled level lay within 0.3 eV of the conduction edge, three of 13 from there to 0.7, and seven of nine at +1 within 0.6, but none of 13 deeper forms. With electrons kept at the defect, 39 levels moved by 0.05 eV (root mean square; 4% of that gap), and 81 formation energies by 0.06, but 20 others, in which more than five atoms move over 0.5 Å, by 0.18 (15%). At the same structures, 16 r²SCAN levels differed in VASP by 0.04 eV, and 40 formation energies by 0.07 (root mean squares; 3 and 5% of the gap). From each method's conduction edge, 29 levels lay on average 0.57 eV higher in r²SCAN than in the RPA with G₀W₀'s edge, and 0.40 higher in HSE06 (19 and 14% of G₀W₀'s gap). DD-PBE0's and HISS's differed from the RPA's by 2 and 5% of it (root mean squares), though their gaps are 17% wider. Where the ionised vacancy barely stays at its site, how far it settles depends on the search. ", "lab_check": "We found no measured thermodynamic level or formation energy of this defect in an amorphous film, so those and their trends with composition are unchecked. In crystalline ZnO, each method makes the vacancy deep, with no stable +1 charge, as is observed. Its filled level's depth there was 32% (1.0 eV) less than its absorption peak's energy in HSE06, which misses our bar of 0.8 eV, and 9 to 11% less in DD-PBE0 and HISS. With no bar set, 53 neutral vacancies' filled levels in amorphous InGaZnO₄ were compared with the mean optical depths of states in two sorts of transistor, which were put down to vacancies only by comparison with DFT. On average HSE06's were 17 and 31% too shallow, DD-PBE0's 36 and 13% too deep, and HISS's within 15%. HSE06's gap of amorphous InGaZnO₄ is 21% under measured ones, and DD-PBE0's and HISS's are 8 to 9% over.", "cell": {"atoms": "In12 Ga36 Zn24 O96", "side_Å": 12.84, "film's_density_g/cm³": 5.48}, "site": "cell 8, site 94 (InGa2), an O that was chosen at random, apart from its cell's others", "that_O_in_the_perfect_film": {"its_metals_(and_how_many_O_each_has)": "Ga at 1.84 Å (4 O), Ga at 1.86 Å (5 O), In at 2.22 Å (6 O)", "Bader_charge_e": -1.31, "electron's_potential_energy_over_the_mean_at_O_eV": 0.19, "atoms_within_3.5_Å_xyz": "O 0.00 0.00 0.00; Ga 1.83 -0.11 -0.02; Ga -0.52 1.71 0.51; In -1.31 -0.27 -1.77; O -2.21 1.43 -0.37; O -0.22 2.25 -1.56; O -0.89 -1.78 2.05; O -1.00 1.51 2.29; O 2.26 -1.74 -0.69; O -0.70 -2.44 -1.49; O 2.48 0.54 1.57; O 0.45 -0.27 -2.95; Ga -1.71 -0.18 2.47; O 2.56 1.36 -0.92; Zn -1.21 -2.81 0.44; Zn 1.35 1.39 -2.54; O 0.72 3.07 0.77; Zn 1.20 -2.11 -2.35"}, "cell's_gap_eV": {"r²SCAN": 1.59, "HSE06": 2.72, "DD-PBE0": 3.86, "HISS": 3.68, "HSE06, relaxed": 2.79}, "calculated_static_permittivity_in_the_correction": 11.3, "charges": [{"charge": "+2", "starting_structures": "29, of which 9 went to another place or bonding", "film's_change": {"furthest_move": "O by 1.18 Å", "move_over_0.5_Å": "4 O, 3 Ga and 1 Zn", "bonds_broken": "2 Ga–O and 2 Zn–O", "bonds_made": "4 Ga–O and 1 Zn–O"}, "atoms_within_3.5_Å_xyz": "O -1.73 0.56 0.21; In -1.38 -0.29 -1.75; Ga -0.84 2.18 0.66; O -0.33 2.13 -1.47; O -0.79 -1.63 1.95; Ga -1.68 -0.01 2.25; O -0.79 -2.37 -1.37; O 0.41 -0.31 -2.82; Ga 2.89 -0.38 0.09; O 2.15 -1.95 -0.49; O 2.49 0.55 1.62; O 2.69 1.11 -0.91; Zn 1.39 1.28 -2.39; Zn -1.26 -2.84 0.55; O -1.08 1.76 2.43; Zn 1.24 -2.08 -2.25; O 0.74 3.16 0.73", "formation_energy_eV": {"r²SCAN": 3.72, "HSE06": 4.03, "DD-PBE0": 5.07, "HISS": 5.17, "HSE06, relaxed": 4.09}, "of_which_the_images'_correction_in_r²SCAN_eV": 0.46, "a_lower_form_one_hop_away": {"hop": "the vacancy moves", "barrier_in_r²SCAN_eV": 0.47, "formation_energy_eV": {"r²SCAN": 2.92, "HSE06": 3.18, "DD-PBE0": 4.21, "HISS": 4.28, "HSE06, relaxed": 3.24}}}, {"charge": "+1", "starting_structures": "4, of which 3 gave electrons to the conduction band", "trapped_electrons": {"of_the_highest_filled_level": "Ga with 3 O has 23% (and gains 0.44 e), Ga with 4 O has 17% (and gains 0.30 e)", "closest_of_those_metals": "Ga–Ga at 2.77 Å, against 3.02 in the perfect film"}, "film's_change": {"furthest_move": "In by 0.32 Å"}, "trapped_electrons'_Kohn–Sham_level_eV": {"r²SCAN": -1.35, "HSE06": -2.08, "DD-PBE0": -3.13, "HISS": -2.81, "HSE06, relaxed": -2.02}, "formation_energy_eV": {"r²SCAN": 4.69, "HSE06": 4.82, "DD-PBE0": 5.39, "HISS": 5.63, "HSE06, relaxed": 4.84}, "of_which_the_images'_correction_in_r²SCAN_eV": 0.15}, {"charge": "0", "starting_structures": "43, of which 10 gave electrons to the conduction band", "trapped_electrons": {"of_the_highest_filled_level": "Ga with 3 O has 21% (and gains 0.67 e), Ga with 4 O has 18% (and gains 0.55 e)", "closest_of_those_metals": "Ga–Ga at 2.44 Å, against 3.02 in the perfect film"}, "film's_change": {"furthest_move": "Zn by 0.46 Å", "bonds_broken": "1 Zn–O", "bonds_made": "1 Zn–O"}, "atoms_within_3.5_Å_xyz": "Ga -0.21 1.48 0.50; Ga 1.75 0.08 0.12; O -2.00 1.17 -0.39; In -1.47 -0.38 -1.97; O -0.10 2.22 -1.52; O -0.88 -1.71 1.98; O 2.19 -1.56 -0.62; O -0.95 1.48 2.23; O -0.73 -2.42 -1.47; O 0.37 -0.26 -2.92; Ga -1.77 -0.15 2.47; O 2.63 1.43 -0.88; Zn -1.28 -2.85 0.46; Zn 1.39 1.34 -2.51; O 0.80 3.08 0.80; Zn 1.21 -2.05 -2.28; O 2.88 0.52 1.61", "trapped_electrons'_Kohn–Sham_level_eV": {"r²SCAN": -1.33, "HSE06": -2.06, "DD-PBE0": -3.09, "HISS": -2.73, "HSE06, relaxed": -2.09}, "formation_energy_eV": {"r²SCAN": 3.76, "HSE06": 3.58, "DD-PBE0": 3.68, "HISS": 4.0, "HSE06, relaxed": 3.58}}], "level_(+2/0)_from_the_conduction_edge_eV": {"r²SCAN": 0.02, "HSE06": -0.23, "DD-PBE0": -0.7, "HISS": -0.58, "HSE06, relaxed": -0.25}, "that_level_with_the_lower_forms_one_hop_away_eV": {"r²SCAN": 0.42, "HSE06": 0.2, "DD-PBE0": -0.27, "HISS": -0.14, "HSE06, relaxed": 0.17}, "stable_charge_at_the_conduction_edge,_before_any_hop": {"r²SCAN": "+2", "HSE06": "0", "DD-PBE0": "0", "HISS": "0", "HSE06, relaxed": "0"}, "those_methods_agree_on_it": false, "levels_with_every_charge_at_the_chosen_site_eV": {"(+2/+1)": {"r²SCAN": 0.97, "HSE06": 0.79, "DD-PBE0": 0.32, "HISS": 0.46, "HSE06, relaxed": 0.75}, "(+1/0)": {"r²SCAN": -0.93, "HSE06": -1.24, "DD-PBE0": -1.72, "HISS": -1.63, "HSE06, relaxed": -1.26}}, "correlation_energy_U_there,_the_second_electron's_level_less_the_first's_eV": {"r²SCAN": -1.91, "HSE06": -2.02, "DD-PBE0": -2.04, "HISS": -2.09, "HSE06, relaxed": -2.02}, "notes": ["In HSE06 and relaxed HSE06, the other charge is the stable one after that hop."], "note_on_the_runs": "A run of rough relaxations has up to four, with the time of all and the steps of the longest.", "run_times": ["rough r²SCAN relaxations of a search, in our DFT code, 31 runs (167 to 168 atoms): 57 to 532 s each on 8 vCPUs (AMD EPYC, Intel Xeon).", "relaxations with a learned potential, and not DFT, 2 runs (167 atoms): 7 to 9 s each on one shared H100.", "r²SCAN relaxation and single point, in our DFT code, 4 runs (167 to 168 atoms): 226 to 423 s each on 8 vCPUs (AMD EPYC, Intel Xeon).", "single points in HSE06, DD-PBE0, HISS, with the search for lower states, in our DFT code, 4 runs (167 to 168 atoms): 42 to 155 s each on one H200.", "HSE06 relaxation and single point, in our DFT code, 4 runs (167 to 168 atoms): 23 to 61 s each on one H200.", "rough r²SCAN relaxations of a search, in our DFT code (167 atoms): 399 s on 4 vCPUs (AMD EPYC).", "the molecule O₂ in each method, in our DFT code (2 atoms): 68 s on one H200.", "r²SCAN force constants by finite differences, in our DFT code (168 atoms): 237 s on 8 vCPUs (AMD EPYC).", "single points in r²SCAN, HSE06, DD-PBE0, HISS, with the search for lower states, in our DFT code (168 atoms): 141 s on one H200.", "single points in HSE06, with the search for lower states, in our DFT code (168 atoms): 35 s on one H200."]}